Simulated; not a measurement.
{"formula": "Cs2Au2ThSe4", "space_group": "C2/m", "property": "relaxed structure and formation energy", "method": {"name": "r²SCAN+rVV10", "program": "our DFT code"}, "notes": ["A learned potential took the relaxation's first steps, and DFT finished it. No distortion of lower symmetry was looked for, except any that an order of spins or orbitals brings, so the crystal may be unstable against one.", "The values with spin–orbit coupling rest on a further run, with no atom moved. All the others leave it out. In our tests on ThN and ThTe, the coupling raised the formation energy by 0.01 eV per atom in our DFT code, but by 0.06 and 0.03 in VASP.", "The hull is built from a list of measured and predicted phases of these elements, in the same method. Most of those were relaxed by a learned potential and then loosely by DFT, which in a few left the potential's cell as it was.", "In our tests the cohesive energies of 22 transition metals missed by 0.4 eV per atom on average, and a compound carries its elements' errors in proportion.", "In our tests the cohesive energies of Th to Cm missed by up to 1 eV per atom.", "A label such as Se1 counts that element's sites, in the structure's order.", "The formation energy is relative to bcc Cs, fcc Au, fcc Th and trigonal Se.", "Our list of phases has no other structure of this formula, so none was compared.", "Thorium has no stable isotope, so this crystal is radioactive.", "The gap in r²SCAN+rVV10 is typically 20 to 30% too narrow, by our tests."], "caution": "Some of these results are doubtful; see the notes after them.", "values": {"formation_energy_eV_per_atom": -1.224, "energy_above_hull_meV_per_atom": 59, "cohesive_energy_eV_per_atom": 4.15, "band_gap_eV": 1.23, "gap_is_direct": true, "least_direct_gap_eV": 1.23, "density_g_per_cm3": 7.31, "volume_Å3_per_atom": 30.48, "magnetic_order": "none", "formation_energy_with_spin_orbit_eV_per_atom": -1.217, "band_gap_with_spin_orbit_eV": 1.2, "least_direct_gap_with_spin_orbit_eV": 1.2, "dimensions_of_bonding": 3, "is_polar": false, "nearest_neighbours_Å": {"Au–Se": 2.58, "Th–Se": 2.97, "Cs–Se": 3.54}, "neighbours": {"Cs": "7 Se at 3.54 to 3.76 Å", "Au": "4 Se (3 at 2.58 and 1 at 3.16 Å) and 2 Th at 3.32 Å [AuSe₄, with angles of 100, 108 and 115°; 1 more Se at 3.77 Å]", "Th": "6 Se (2 at 2.97 and 4 at 2.99 Å) and 4 Au at 3.32 Å [ThSe₆ octahedron, angles 86 to 94°]", "Se1": "3 Au (2 at 2.58 and 1 at 3.16 Å, the nearest two 115° apart), 1 Th at 2.97 Å and 3 Cs (2 at 3.54 and 1 at 3.76 Å)", "Se2": "1 Au at 2.58 Å, 2 Th at 2.99 Å and 4 Cs (2 at 3.65 and 2 at 3.75 Å)"}, "shortest_distances_of_other_pairs_Å": {"Au–Au": 3.71, "Cs–Au": 3.94}, "lowest_mixture_of_other_formulas": [{"formula": "CsAuThSe3", "space_group": "Cmcm", "share_of_atoms": 0.667, "formation_energy_eV_per_atom": -1.495, "structure_is_by_analogy": true}, {"formula": "CsAuSe", "space_group": "Cmcm", "share_of_atoms": 0.333, "formation_energy_eV_per_atom": -0.857, "structure_is_from": "the Materials Project"}], "energy_above_that_mixture_meV_per_atom": 59}, "structure": {"cell": {"a": 16.021, "b": 4.357, "c": 8.287, "beta": 108.5}, "sites": [["Cs", "4i", 0.1399, 0, 0.5835], ["Au", "4i", 0.344, 0, 1.0025], ["Th", "2a", 0, 0, 0], ["Se", "4i", 0.193, 0, 0.1729], ["Se", "4i", 0.5066, 0, 0.758]], "relaxed_in": "r²SCAN+rVV10", "before_relaxation": {"source": "a calculated one from the Alexandria database", "space_group": "C2/m", "cell": {"a": 18.631, "b": 4.455, "c": 8.168, "beta": 114.27}, "sites": [["Cs", "4i", 0.144, 0, 0.633], ["Au", "4i", 0.3645, 0, 0.9635], ["Th", "2a", 0, 0, 0], ["Se", "4i", 0.1786, 0, 0.2005], ["Se", "4i", 0.4996, 0, 0.7542]]}}, "notes_on_the_results": {"notes": ["The crystal's relaxation moved far from the starting structure.", "Through its 4 Se, Au shares edges with 2 Au and 2 Th, and corners with 2 Au (Au–Se–Au 115°) and 1 Th. Through its 6 Se, Th shares edges with 4 Au and 2 Th, and corners with 2 Au. That count leaves out Cs.", "No moments survive from a start with parallel spins.", "The band gap is direct, at Γ."], "on_the_method": {"known_error": "On compounds with a large volume per atom in our tests, it missed measured formation enthalpies by 0.06 eV per atom and volumes by 1.7% on average. Its competing phases and elements may have used any of our builds. Put on one zero, their energies agreed within 0.13 meV per atom in nine of ten, but about one magnetic run in fifty ended in another state."}}, "run_times": {"relaxation_and_ground_state": ["The learned potential PET-MAD, first guess at the structure, which DFT may not use (9 atoms): 12 s on 4 vCPUs (AMD EPYC).", "Our DFT code, r²SCAN+rVV10 single point, 3 runs (9 atoms): from 12 s (24 k-points) to 34 s (36 k-points, spin-polarised) on 4 vCPUs (Intel Xeon), summing to 77 s.", "Our DFT code, r²SCAN+rVV10 relaxation, 2 runs (9 atoms, 36 k-points): 9 s (2 steps) and 22 s (13 steps) on 16 vCPUs (Intel Xeon).", "Our DFT code, r²SCAN+rVV10 single point with band energies (9 atoms, 36 k-points, bands at 85 k-points): 8 s on 16 vCPUs (Intel Xeon).", "Our DFT code, r²SCAN+rVV10 single point with band energies (9 atoms, 36 k-points, bands at 5 k-points): 16 s on 4 vCPUs (Intel Xeon).", "Our DFT code, r²SCAN+rVV10+SOC single point with band energies (9 atoms, 24 k-points, bands at 9 k-points): 17 s on 16 vCPUs (Intel Xeon).", "Together these used 22 vCPU-minutes."]}}